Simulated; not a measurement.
{"formula": "Ti5Ta2Nb", "space_group": "Fmm2", "property": "orbital make-up of the electronic states", "method": {"name": "r²SCAN, with Löwdin's projections of the states", "program": "our DFT code", "known_error": "In our tests on 61 crystals, our DFT code and VASP agreed within 0.05 eV on a centre and 1 point on a share nine times in ten, but another choice of orbitals often changes a share by 10 to 60% of itself, and typically moves a centre by 0.1 eV, or by 0.3 for an early metal's d and 0.7 for a metal's p."}, "notes": ["Our DFT code projects the states on free atoms' orbitals, made orthogonal by Löwdin's method, and our own script averages over energy, so counts and shares are approximate.", "A shell's centre is the mean energy of the middle 80% of its filled states, over all its element's atoms, and its marks are the means around their 10% and 90% points. Its count includes its share of the bonds, so a formally empty shell has one too.", "Energies are from the Fermi level, and states are counted down to −17 eV. A shell may have gaps between its marks, so its centre is a mean and needn't be a level. Weight in a distant band can pull a mark far out, and the centre too.", "Densities of states are of both spins, and are converged to about 5%, except beside narrow peaks and in dips. Those at the Fermi level are averaged over about 0.1 eV, so beside a steep edge they take in its tail.", "The rest of the states lies in shells that aren't named, such as most elements' outer s, or in no orbital, as between the atoms. Most metals' empty p shells aren't projected on, so their neighbours' counts and shares take in part of that weight.", "These states are calculated without spin–orbit coupling, which would split Ta 5d."], "structure": {"cell": {"a": 6.732, "b": 8.787, "c": 9.471}, "sites": [["Ti", "4a", 0, 0, 0], ["Ti", "8b", 0.25, 0.25, 0.0481], ["Ti", "8d", 0.248, 0, 0.2556], ["Ta", "8c", 0, 0.2494, 0.7981], ["Nb", "4a", 0, 0, 0.507]], "relaxed_in": "r²SCAN", "starting_structure": "a calculated one from the Alexandria database"}, "values": {"filled_shells": {"Ti 3d": {"electrons_per_atom": 2.9, "centre_eV": -1.33, "lower_mark_eV": -2.9, "upper_mark_eV": -0.3}, "Ta 5d": {"electrons_per_atom": 4.2, "centre_eV": -1.67, "lower_mark_eV": -3.1, "upper_mark_eV": -0.4}, "Nb 4d": {"electrons_per_atom": 4.5, "centre_eV": -1.72, "lower_mark_eV": -3.2, "upper_mark_eV": -0.4}}, "states_at_the_fermi_level_per_eV_per_atom": 1.2, "mean_states_per_eV_per_atom_in_ranges_from_the_fermi_level": {"−1.5 to 0 eV": 1.36, "−0.3 to 0 eV": 1.15, "0 to 0.3 eV": 1.22, "0 to 1.5 eV": 1.08}, "shares_at_the_fermi_level_percent": {"Ti 3d": 58, "Ta 5d": 19, "Nb 4d": 11, "the rest": 12}, "states_at_the_fermi_level_per_eV_per_atom_of_its_element": {"Ti 3d": 1.11, "Ta 5d": 0.89, "Nb 4d": 1.06}}, "ground_state": {"method": "r²SCAN", "program": "our DFT code", "energy_above_hull_meV_per_atom": 99, "magnetic_order": "none"}, "notes_on_the_results": {"notes": ["Within 1.5 eV of the Fermi level the density of states, per eV and atom and averaged over about 0.1 eV, is highest (1.62) at −1.00 eV. It stays above half of that from −1.53 to +1.03 eV, which reaches beyond those 1.5 eV. Within 1.5 eV of the Fermi level it is lowest (0.51) at +1.25 eV."]}, "run_times": {"this_property": ["Our DFT code, r²SCAN single point with density of states (8 atoms, 8×8×8 k-mesh, 14×14×14 k-mesh for the density of states): 42 s on 16 vCPUs (AMD EPYC)."]}}